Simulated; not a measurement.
{"formula": "Cs3Au2Br11", "space_group": "P2_1/c", "property": "refractive index and optical absorption", "method": {"name": "r²SCAN+rVV10 by independent particles, moved to HSE06's gap, without excitons, local fields, phonons or spin–orbit coupling", "program": "dft", "known_error": "In our tests on 54 crystals with direct gaps over 1.2 eV, it missed the refractive index measured below the gap by 3% on average, while Abbe numbers were about a quarter too high, and absorption near the edge was often only half the measured."}, "notes": ["Local fields, which are strong in a molecule or a molecular ion, would lower the index most along its bonds, and can halve the birefringence. If p, d or f levels of Au form a band edge, spin–orbit coupling mixes them, which can brighten a weak or forbidden transition, though not one that parity forbids, and can shrink the spread between polarisations.", "The onsets share the error of HSE06's gap. In our one test on a compound with trivalent Cu, Ag or Au, the mixed-valent AgO, HSE06's gap was a few tenths of an eV narrower than the measured one, though it often overstates other metals' gaps between d levels.", "Coordinates of k are in the reciprocal axes of the conventional cell.", "The remaining notes are on the crystal's structure and ground state.", "In our tests on compounds of Rh, Ir, Pd, Pt or Au with oxygen or a halogen, the gap in r²SCAN+rVV10 was typically 30 to 50% narrower than HSE06's, which may itself be too wide."], "values": {"refractive_index_at_long_wavelengths": 2.15, "electronic_permittivity": 4.61, "refractive_index_at_589_nm": 2.43, "refractive_index_at_589_nm_by_polarisation": {"along b": 2.37, "at 24° from c": 2.41, "at 28° from a": 2.51}, "birefringence_at_long_wavelengths": 0.125, "birefringence_at_589_nm": 0.137, "abbe_number": null, "onset_of_direct_absorption_at_1_per_μm_eV": 2.3, "onset_above_band_gap_eV": 0.12, "onset_of_direct_absorption_at_10_per_μm_eV": 2.69, "direct_absorption_at_589_nm_per_μm": 0, "efficiency_of_an_ideal_solar_cell_0.5_μm_thick_by_direct_absorption_percent": 15.7}, "structure": {"cell": {"a": 7.619, "b": 15.899, "c": 18.333, "beta": 93.95}, "sites": [["Cs", "4e", 0.2381, 0.0186, 0.4024], ["Cs", "4e", 0.2557, 0.1335, 0.9257], ["Cs", "4e", 0.2544, 0.7292, 0.3267], ["Au", "4e", 0.2443, 0.5027, 0.6706], ["Au", "4e", 0.2619, 0.688, 0.0682], ["Br", "4e", 0.0131, 0.5637, 0.7405], ["Br", "4e", 0.018, 0.0665, 0.0899], ["Br", "4e", 0.0241, 0.7025, 0.1505], ["Br", "4e", 0.069, 0.1712, 0.5677], ["Br", "4e", 0.2381, 0.2364, 0.6812], ["Br", "4e", 0.2559, 0.6601, 0.5436], ["Br", "4e", 0.262, 0.5365, 0.0926], ["Br", "4e", 0.4016, 0.1941, 0.2924], ["Br", "4e", 0.471, 0.5744, 0.7492], ["Br", "4e", 0.4741, 0.0571, 0.0982], ["Br", "4e", 0.5002, 0.6715, 0.9858]], "relaxed_in": "r²SCAN+rVV10", "starting_structure": "a measured one from the Crystallography Open Database"}, "ground_state": {"method": "r²SCAN+rVV10", "program": "dft", "energy_above_hull_meV_per_atom": 0, "magnetic_order": "none"}, "notes_on_the_results": {"notes": ["Every transition is moved up by 0.77 eV, which makes the least direct gap 2.23 eV, as in HSE06. The band gap in HSE06 is 2.19 eV, and without phonons nothing is absorbed between the two.", "The transition across r²SCAN+rVV10's least direct gap, at the zone-boundary point k = (0.5, 0, 0), is weak: its Kane energy 2|p|²/m is 0.03 eV, as a mean over polarisations. That is summed over the 3 transitions within about 0.03 eV of the lowest. The first transition at that point whose mean Kane energy is 1 eV or more lies 0.96 eV higher.", "Some polarisation reaches 1 per μm at 2.28 eV, and at 2.36 eV all of them do, a spread of 0.08 eV. The first polarisation lies at 20° from c and the last at 11° from a, 84° apart.", "Up to 9 eV, the mean ε₂, smoothed by 0.1 eV, has peaks of 4.7 at 3.2 eV, 5.7 at 4.0 eV and 2.9 at 5.1 eV.", "The mean index rises by 0.2633 from 656 to 486 nm, for an Abbe number of 5.4, which doesn't count, since the crystal absorbs at or near those wavelengths.", "Sunlight (AM1.5G) offers 10.9 mA/cm² above the band gap of 2.19 eV, of which a film 500 nm thick on a mirror, with no reflection at its front, absorbs 9.1. With only the radiative loss of a perfect absorber with that gap, a film's efficiency would be 15.7%.", "Spin–orbit coupling, which is left out, narrows the band gap by 0.09 eV, but hardly changes the least direct one.", "In hindsight, the test on AgO probably shows no error of HSE06's."]}, "run_times": {"this_property": ["HSE06 single point with band energies (64 atoms, 4 k-points, bands at 1 k-point): 92 s on 32 vCPUs (Intel Xeon).", "r²SCAN+rVV10 single point with independent-particle optics (64 atoms, 8 k-points, 659 bands, k·p interpolation between the k-points): 1.8 min on 16 vCPUs (AMD EPYC).", "r²SCAN+rVV10 single point with independent-particle optics (64 atoms, 8 k-points, 1 k-point for the optics, 105 empty bands): 3.6 min on 16 vCPUs (Intel Xeon).", "Together these used 2.3 vCPU-hours."]}}